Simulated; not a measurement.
{"formula": "Ra4YMn3O12", "space_group": "R-3m", "property": "magnetic ground state among collinear orders", "method": {"name": "r²SCAN+U (U = 1.7 eV on Mn)", "program": "dft", "known_error": "On oxides and halides with a U in our tests, it told rightly whether a magnet has a net moment or is an antiferromagnet in 158 of 184, missed measured ordered moments by 0.3 μB on average, and gave an order to 10 of 11 that really have none."}, "notes": ["The moments are spins alone, and a site's is that within a sphere whose radius is about 0.4 of its atom's shortest bond.", "A label such as Mn1 counts that element's sites, in the structure's order.", "The values with spin–orbit coupling rest on a further run, with no atom moved and the spins started along c. All the others leave it out.", "The polarisation is averaged over about 0.1 eV.", "Moments that are too large can reverse the polarisation's sign, as they do in iron.", "Nearly all the compounds of Ra from which the hull is built are copies of like elements' compounds, so a missing competing phase is likelier than usual."], "caution": "Some of these results are doubtful; see the notes after them.", "structure": {"cell": {"a": 5.904, "c": 28.729}, "sites": [["Ra", "6c", 0, 0, 0.1301], ["Ra", "6c", 0, 0, 0.2848], ["Y", "3a", 0, 0, 0], ["Mn", "3b", 0, 0, 0.5], ["Mn", "6c", 0, 0, 0.4109], ["O", "18h", 0.1425, 0.8575, 0.4579], ["O", "18h", 0.1543, 0.8457, 0.6223]], "relaxed_in": "r²SCAN+U (U = 1.7 eV on Mn)", "starting_structure": "a guess, made by putting other elements into another crystal's structure, with its cell estimated from like compounds, by learned potentials and a fit to DFT's volumes"}, "values": {"magnetic_order": "ferromagnetic", "kind_of_order_is_decided_in_this_method": true, "net_moment_μB_per_formula_unit": 8.01, "magnetisation_T": 0.32, "site_moments_μB": {"Mn1": 2.51, "Mn2": 2.47, "O1": -0.07, "O2": -0.04}, "spin_polarisation_at_fermi_level_percent": 93, "with_spin_orbit": {"sizes_of_spin_moments_μB": {"Mn": 2.49}, "net_spin_moment_μB_per_formula_unit": 8.02}, "without_it_on_the_same_k_points": {"sizes_of_spin_moments_μB": {"Mn": 2.48}, "net_spin_moment_μB_per_formula_unit": 8.01}, "list_of_orders": [{"order": "parallel spins", "energy_meV_per_magnetic_atom": 0}, {"order": "spins opposed in none of the Mn1–Mn2 pairs at 2.56 Å and all of the Mn2–Mn2 pairs at 5.61 Å", "energy_meV_per_magnetic_atom": 6.0}, {"order": "spins opposed in none of the Mn1–Mn2 pairs at 2.56 Å and 2/3 of the Mn2–Mn2 pairs at 5.61 Å", "energy_meV_per_magnetic_atom": 9.9}, {"order": "spins opposed in all of the Mn1–Mn2 pairs at 2.56 Å and none of the Mn2–Mn2 pairs at 5.61 Å", "energy_meV_per_magnetic_atom": 11.2}]}, "ground_state": {"method": "r²SCAN+U", "program": "dft", "energy_above_hull_meV_per_atom": 5}, "notes_on_the_results": {"notes": ["By their coarse meshes of k-points, the list's energies can be several meV off.", "This is the lowest state found from 21 collinear starts. The list's distances and energies, per Mn, are from rougher runs with fewer k-points, on the structure relaxed from parallel spins. The list leaves out further states, from +9.9 up.", "The electrons with a U may settle in several states, and this is the lowest that a search found in this cell.", "The ground state's Fermi level lies about 0.2 eV below a gap of about 2.6 eV, with 1 hole between them for every 20 atoms. A functional without exact exchange, or a high symmetry, can spread out a carrier that the real crystal traps. The minority spin has a gap of 2.78 eV, with the Fermi level within 0.05 eV of its lower edge.", "The crystal comes out as a metal with its U, which suits insulators: a U favours moments, and an order of charges or orbitals that would open a gap can be missed."]}}